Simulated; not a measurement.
{"material": "A free film of antipolar orthorhombic (Pbca) Hf0.5Zr0.5O2 with (010) faces, 6 layers of cations thick, at -3% biaxial strain, bare", "series": ["A free film of antipolar orthorhombic (Pbca) Hf0.5Zr0.5O2 with (010) faces, 6 layers of cations thick, bare. What changes is the strain.", "A free film of Hf0.5Zr0.5O2 with faces that come from the fluorite cube's {100}, 6 layers of cations thick, at -3% biaxial strain, bare. What changes is the phase and its face.", "A free film of a compound in the phase antipolar orthorhombic (Pbca) with (010) faces, 6 layers of cations thick, at -3% biaxial strain, bare. What changes is the compound."], "method": "Plane-wave PAW DFT in VASP 6.6.1, with static nuclei and a 600 eV cutoff, on a neutral periodic film of Zr12Hf12O48 with 14 Å of vacuum and a dipole correction. It was cut from the crystal's r²SCAN+rVV10 structure (indexed on a cell of 10.023, 5.238 and 5.063 Å at 90.0°, 90.0° and 90.0°), with a face of 4.911 × 9.722 Å at 90.0°. Hf and Zr fill alternate planes, which cross the film. Energies are on a 2×1 k-mesh that is shifted off Γ. Levels are on a 2×2 one with Γ, which can miss a band's edge, and so are HSE06's energies, as differences from r²SCAN+rVV10's. One-shot HSE06 is HSE06's energy and levels on r²SCAN+rVV10's orbitals, without self-consistency. There is no vibrational energy, substrate or electrode. The learned potential PET-MAD, with an electrostatic term of ours, relaxed 2179 arrangements of a face on 5 cuts of the crystal, with the inside held, and then 85 whole films. It also relaxed 15 starts made from the forms that like films take at another thickness or strain, in a smaller cell or in a like compound, or from its own with Hf and Zr exchanged. This film comes from such a start. With steps from PET-MAD, r²SCAN+rVV10 relaxed 6 structures, and this is the lowest that keeps the phase. The others ended +0.01, +0.04, +0.05, +0.07 and +0.07 eV from it. No larger cell was searched, and no other phase unless this film or a like one fell into it. Every atom was free, with no symmetry. The other functionals' values are single points on that structure and on its crystal's. By our own marks, a film keeps its phase if at most a twentieth of its middle layers' bonds break, as few are new, and as vectors they lie within 0.35 Å of the crystal's on average. A bond that moves by over 1.2 Å counts as broken.", "known_errors": ["r²SCAN+rVV10's bare surface energies, as means over Wulff shapes, against 17 measured on oxides, nearly all by calorimetry on powders: 28% off on average (our mark is 25%), and 7 are too large in size; the changes between them are 79% off (mark 50%), and 37 of 49 go the right way. This missed our marks. The measurements disagree too: monoclinic ZrO2 has 3.45 J/m² by its heat of solution (Radha et al., 2009), and 1.93 by that of adsorbing water (Drazin and Castro, 2015).", "r²SCAN+rVV10's shifts of the outer atoms, against 18 from diffraction on TiO2, Al2O3, MgO and ZnO: 64% off on average (our mark is 40%), and 12 are too large in size; 16 of 18 have the right sign. This missed our marks.", "The crystals' ionisation energies in HSE06, one-shot or self-consistent, against 9 from photoemission on oxides and GaN: 7% off on average (our mark is 10%), and 3 are too large in size; the changes between them are 71% off (mark 50%), and 24 of 27 go the right way. This missed our marks.", "A search with twice the effort, from another seed, found a lower form, by over 0.02 J/m², in 0 of 40 bare films that keep their phase. The largest gain was 0.00 J/m², or 0% of their mean surface energy.", "The records give the forms so found, but a film with no such start may have missed as much.", "In PBEsol, Quantum ESPRESSO's energies for each area differ from VASP's by 1.1% on average, in 82 of our bare films.", "On average over the 306 of our bare Hf0.5Zr0.5O2 films that had both, one-shot HSE06 differs from self-consistent HSE06 by 0.2% in the energy for each area, +0.05 eV (+0.6%) in the ionisation energy and +0.13 eV (+2.4%) in the gap."], "thickness_at_the_crystal's_density_nm": 1.61, "r²SCAN+rVV10_phase": "Of the 84 bonds that its middle has as cut, it has broken 1, and it has made 1 new. As vectors they lie 0.10 Å from the crystal's. The coordination there is 6.8. So it keeps its phase.", "energies": {"about": "The film's energy over that of its crystal under the same strain, for the area of its two faces, so it's their mean.", "surface_energy_J_per_m2": {"r²SCAN+rVV10": 2.205, "r²SCAN": 1.921, "PBEsol": 1.827, "LDA": 2.115, "one-shot HSE06": 1.775, "spread_as_percent_of_the_main_value": 20}, "the_compound's_usual_phase": "monoclinic (P2₁/c)", "the_film's_energy_over_that_phase's_crystal_meV_per_cation": {"r²SCAN+rVV10": 644.2, "r²SCAN": 607.2, "PBEsol": 560.7, "LDA": 583.2, "one-shot HSE06": 578.1}, "its_own_crystal's_part_of_that_meV_per_cation": {"r²SCAN+rVV10": 96.5, "r²SCAN": 130.3, "PBEsol": 106.9, "LDA": 57.8, "one-shot HSE06": 137.3}}, "r²SCAN+rVV10_stress": {"about": "The film's stress beyond its crystal's, as the mean of its two faces. It's positive where a face would shrink, and x is along the cell's first axis.", "surface_stress_N_per_m": {"xx": 1.65, "yy": 0.68, "xy": -2.38}, "the_crystal's_own_GPa": {"xx": -12.32, "yy": -11.36, "xy": -0.01}}, "levels_eV": {"the_top's_vacuum_over_the_bottom's": {"r²SCAN+rVV10": -0.01, "r²SCAN": -0.02, "PBEsol": -0.01, "LDA": 0.01}, "about_the_edges": "Against the vacuum beside each face. The film's own edges are its last filled and first empty levels, wherever in the film they lie. The crystal's edges are those of the bulk, placed by the mean potential at the middle layers' cations, so they leave out surface states and confinement.", "the_film's_own_edges": {"r²SCAN+rVV10": {"top": {"ionisation_energy": 7.74, "electron_affinity": 3.8}, "bottom": {"ionisation_energy": 7.75, "electron_affinity": 3.81}, "gap": 3.94}, "one-shot HSE06": {"top": {"ionisation_energy": 8.49, "electron_affinity": 3.36}, "bottom": {"ionisation_energy": 8.5, "electron_affinity": 3.37}, "gap": 5.13}}, "the_crystal's_edges": {"r²SCAN+rVV10": {"top": {"ionisation_energy": 8.16, "electron_affinity": 3.71}, "bottom": {"ionisation_energy": 8.18, "electron_affinity": 3.73}, "gap": 4.45}, "one-shot HSE06": {"top": {"ionisation_energy": 8.92, "electron_affinity": 3.26}, "bottom": {"ionisation_energy": 8.93, "electron_affinity": 3.27}, "gap": 5.66}}}, "r²SCAN+rVV10_structure": {"about": "Coordinations are Hoppe's effective ones, with their weighted bond lengths. An anion's charge is Bader's, with its hydrogens'. A face's anions are those down to 1.2 Å under its outer layer of cations.", "space_group_within_0.05_A": "P1", "its_cut_leaves_two_like_faces": true, "the_crystal": {"coordination": 6.8, "bond_A": 2.124, "bader_charge_e": 2.66, "anions": ["8 O on 3 cations at 2.10 Å, -1.33 e", "8 O on 4 cations at 2.15 Å, -1.33 e"]}, "layers_of_cations_from_the_top": {"coordination": [5.1, 6.8, 6.8, 6.7, 6.4, 5.0], "bond_A": [2.057, 2.116, 2.124, 2.123, 2.11, 2.034], "bader_charge_e": [2.57, 2.65, 2.66, 2.65, 2.65, 2.58]}, "spacings_between_them_A": [2.641, 2.688, 2.673, 2.692, 2.732], "their_changes_from_the_crystal's_percent": [-1.3, 0.4, -0.2, 0.6, 2.0], "each_face's_anions_and_any_foreign_ones_inside": {"top": ["4 O on 2 cations at 1.98 Å, -1.24 e", "2 O on 3 cations at 2.14 Å, -1.34 e"], "bottom": ["4 O on 2 cations at 2.00 Å, -1.26 e", "2 O on 3 cations at 2.04 Å, -1.29 e", "2 O on 4 cations at 2.20 Å, -1.34 e"]}, "cell_A": [[4.911, 0.0, 0.0], [0.0, 9.722, 0.0], [0.0, 0.0, 29.7]], "fractional_positions": {"O": "0.0219 0.0055 0.7637; 0.4537 0.5053 0.7637; 0.5902 0.7964 0.7503; 0.8857 0.2969 0.7500; 0.1021 0.6999 0.7090; 0.3740 0.2002 0.7088; 0.5042 0.9783 0.6805; 0.9729 0.4783 0.6802; 0.0041 0.9736 0.6783; 0.4738 0.4728 0.6781; 0.6043 0.7103 0.6591; 0.8721 0.2103 0.6587; 0.1327 0.7931 0.6139; 0.3446 0.2932 0.6133; 0.4974 0.0261 0.5937; 0.9818 0.5254 0.5934; 0.0012 0.0293 0.5881; 0.4774 0.5298 0.5880; 0.6383 0.7972 0.5667; 0.8386 0.2980 0.5654; 0.1415 0.7047 0.5241; 0.3335 0.2046 0.5241; 0.4926 0.4710 0.5028; 0.9920 0.9733 0.5026; 0.4871 0.9722 0.4991; 0.9933 0.4749 0.4974; 0.6350 0.7062 0.4773; 0.8224 0.1972 0.4745; 0.2862 0.3013 0.4361; 0.1370 0.7910 0.4329; 0.5010 0.0333 0.4136; 0.5014 0.5364 0.4115; 0.0032 0.5122 0.4083; 0.0043 0.0221 0.4062; 0.6325 0.7945 0.3879; 0.6874 0.3021 0.3842; 0.1518 0.2108 0.3422; 0.1248 0.7165 0.3413; 0.5124 0.9820 0.3253; 0.5112 0.4818 0.3252; 0.0124 0.4828 0.3110; 0.0128 0.9846 0.3099; 0.6031 0.7220 0.2997; 0.6159 0.2205 0.2972; 0.0688 0.2572 0.2444; 0.0561 0.7511 0.2443; 0.5029 0.5012 0.2364; 0.5002 0.9961 0.2363", "Hf": "0.2466 0.8812 0.7277; 0.2298 0.3815 0.7275; 0.2497 0.1129 0.6427; 0.2283 0.6126 0.6426; 0.2470 0.8852 0.5521; 0.2317 0.3864 0.5519; 0.2356 0.1142 0.4621; 0.2478 0.6132 0.4613; 0.2736 0.3848 0.3711; 0.2639 0.8872 0.3707; 0.2791 0.6169 0.2782; 0.2837 0.1176 0.2776", "Zr": "0.6870 0.6196 0.7222; 0.7898 0.1198 0.7222; 0.7468 0.8856 0.6295; 0.7311 0.3857 0.6291; 0.7364 0.1137 0.5390; 0.7418 0.6155 0.5388; 0.7314 0.3840 0.4494; 0.7472 0.8869 0.4491; 0.7621 0.6170 0.3594; 0.7654 0.1189 0.3580; 0.7642 0.8780 0.2682; 0.7676 0.3812 0.2674"}}, "run_times": ["a crystal's r²SCAN+rVV10 relaxation in VASP, with steps from PET-MAD, 3 runs (12 to 24 atoms): 255 to 873 s each on 16 vCPUs (AMD EPYC, Intel Xeon).", "a search of the faces with the learned potential PET-MAD, 6 runs (72 atoms): 375 to 786 s each on 16 vCPUs (AMD EPYC, Intel Xeon).", "a film's r²SCAN+rVV10 relaxation in VASP, with steps from PET-MAD, 6 runs (72 atoms): 768 to 1,149 s each on 16 vCPUs (AMD EPYC, Intel Xeon).", "relaxations with the learned potential PET-MAD, 3 runs (72 atoms): 57 to 64 s each on 8 vCPUs (AMD EPYC, Intel Xeon).", "a film's single points in VASP, in r²SCAN+rVV10, r²SCAN, PBEsol and the LDA, with Bader's charges by critic2 (72 atoms): 1,404 s on 16 vCPUs (Intel Xeon).", "a film's one-shot HSE06 single point in VASP, after one in r²SCAN+rVV10 (72 atoms): 1,851 s on 32 vCPUs (Intel Xeon).", "a crystal's single points in VASP, in r²SCAN+rVV10, r²SCAN, PBEsol and the LDA, with Bader's charges by critic2, 2 runs (24 atoms): 284 to 326 s each on 8 vCPUs (Intel Xeon).", "a crystal's one-shot HSE06 single point in VASP, after one in r²SCAN+rVV10, 3 runs (24 atoms): 231 to 287 s each on 16 vCPUs (AMD EPYC, Intel Xeon).", "a crystal's single points in VASP, in r²SCAN+rVV10, r²SCAN, PBEsol and the LDA, with Bader's charges by critic2, 2 runs (12 to 24 atoms): 322 to 505 s each on 16 vCPUs (AMD EPYC).", "a crystal's one-shot HSE06 single point in VASP, after one in r²SCAN+rVV10 (12 atoms): 210 s on 8 vCPUs (AMD EPYC)."]}